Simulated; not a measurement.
{"formula": "Mg2(PO4)(OH)", "space_group": "Pnma", "property": "phonon spectrum", "method": {"name": "harmonic phonons by finite displacements in r²SCAN", "program": "The DFT code for the forces and phonopy 4.13 for the interpolation, with our own scripts for the force constants and sums", "known_error": "In our tests of r²SCAN on insulators without moments, the highest optical frequency at Γ, without any longitudinal shift, was typically 1.3% from the measured one (91 crystals) and the entropy at 298 K 1.2% (62), with nine in ten within about 6 and 4%, but one soft polar mode was 30% too low."}, "notes": ["The force constants are from frozen waves at 8 distinct wavevectors, on a superlattice that is at least 12 Å across.", "The LO–TO splitting is from Born charges and ε∞ found by perturbation theory with r²SCAN.", "The optical frequencies at Γ are without the shift of the longitudinal modes.", "The sums over the modes are given whether or not the crystal survives to each temperature, and leave out anharmonicity and thermal expansion.", "An instability between the calculated wavevectors could be missed, as could a weak one to a uniform strain.", "The Debye temperature is that of a Debye spectrum with the same mean frequency, and can lie far from the usual one, which rests on the sound waves.", "The dispersion's lines are in the reciprocal axes of the conventional cell, and run from Γ up to the wave that doubles the primitive cell. A point with * is interpolated, which is least sure for the lowest branches, and can make a real mode imaginary. At ζ = 0 the longitudinal modes have their shift for that direction. Only the lowest and the highest modes are listed, and … stands for the rest.", "Wavevectors q are in the reciprocal axes of the conventional cell.", "The remaining notes are on the crystal's structure and ground state.", "A real form can lie above another if it is made at high pressure or temperature. DFT can also misrank two forms, as r²SCAN puts rutile above anatase, and hcp Co above bcc.", "The gap in r²SCAN is typically 20 to 30% too narrow, by our tests."], "caution": "The crystal's structure or ground state is in some doubt; see the notes after the results.", "structure": {"cell": {"a": 8.24, "b": 6.137, "c": 7.391}, "sites": [["Mg", "4a", 0, 0, 0], ["Mg", "4c", 0.177, 0.25, 0.4226], ["H", "4c", 0.4479, 0.25, 0.2348], ["P", "4c", 0.3237, 0.25, 0.8331], ["O", "4c", 0.0413, 0.25, 0.186], ["O", "4c", 0.3651, 0.25, 0.6268], ["O", "4c", 0.4803, 0.25, 0.9387], ["O", "8d", 0.2218, 0.0456, 0.8754]], "relaxed_in": "r²SCAN", "starting_structure": "a calculated one from the Materials Project"}, "values": {"has_imaginary_modes": false, "highest_frequency_cm-1": 3730, "optical_frequencies_at_gamma_cm-1": [71, 121, 130, 144, 145, 150, 152, 156, 156, 167, 168, 168, 169, 175, 187, 188, 205, 220, 224, 229, 233, 236, 239, 250, 262, 268, 274, 277, 291, 292, 293, 309, 310, 315, 328, 331, 334, 339, 348, 353, 359, 365, 371, 381, 386, 391, 391, 403, 408, 408, 414, 416, 431, 437, 441, 447, 448, 448, 474, 478, 486, 489, 499, 504, 511, 560, 572, 574, 576, 591, 596, 598, 607, 614, 621, 634, 638, 641, 654, 656, 674, 932, 937, 940, 946, 968, 973, 989, 993, 1014, 1014, 1048, 1050, 1055, 1056, 1062, 1098, 1163, 1178, 1198, 1203, 3726, 3726, 3727, 3727], "highest_longitudinal_frequency_at_gamma_cm-1": 3730, "frequencies_at_zone_boundary_cm-1": {"q = (0, 0, 1/2)": [74, 74, 92, 92, 129, 129, 133, 133, 150, 150, 155, 155, 160, 160, 177, 177, 188, 188, 191, 191, 203, 203, 214, 214, 250, 250, 264, 264, 272, 272, 294, 294, 300, 300, 315, 315, 317, 317, 320, 320, 346, 346, 357, 357, 371, 371, 391, 391, 405, 405, 406, 406, 416, 416, 435, 435, 441, 441, 446, 446, 456, 456, 482, 482, 501, 501, 510, 510, 577, 577, 581, 581, 584, 584, 606, 606, 614, 614, 630, 630, 658, 658, 661, 661, 940, 940, 950, 950, 978, 978, 994, 994, 1034, 1034, 1051, 1051, 1056, 1056, 1092, 1092, 1179, 1179, 1200, 1200, 3725, 3725, 3729, 3729], "q = (1/2, 0, 0)": [89, 89, 97, 97, 106, 106, 130, 130, 144, 144, 151, 151, 170, 170, 170, 170, 182, 182, 203, 203, 213, 213, 228, 228, 245, 245, 270, 270, 276, 276, 281, 281, 285, 285, 298, 298, 310, 310, 335, 335, 339, 339, 355, 355, 379, 379, 390, 390, 400, 400, 407, 407, 412, 412, 438, 438, 439, 439, 449, 449, 469, 469, 486, 486, 489, 489, 515, 515, 566, 566, 586, 586, 587, 587, 594, 594, 630, 630, 640, 640, 657, 657, 665, 665, 936, 936, 942, 942, 970, 970, 995, 995, 1014, 1014, 1049, 1049, 1059, 1059, 1076, 1076, 1187, 1187, 1225, 1225, 3726, 3726, 3727, 3727], "q = (1/2, 0, 1/2)": [97, 97, 101, 101, 113, 113, 116, 116, 146, 146, 166, 166, 167, 167, 173, 173, 188, 188, 196, 196, 208, 208, 231, 231, 240, 240, 275, 275, 277, 277, 279, 279, 287, 287, 310, 310, 315, 315, 325, 325, 329, 329, 372, 372, 383, 383, 392, 392, 396, 396, 408, 408, 412, 412, 437, 437, 439, 439, 447, 447, 450, 450, 475, 475, 495, 495, 515, 515, 570, 570, 584, 584, 591, 591, 592, 592, 630, 630, 633, 633, 659, 659, 662, 662, 944, 944, 947, 947, 977, 977, 995, 995, 1041, 1041, 1053, 1053, 1054, 1054, 1058, 1058, 1191, 1191, 1208, 1208, 3726, 3726, 3728, 3728], "q = (0, 1/2, 1/2)": [101, 101, 114, 114, 128, 128, 132, 132, 153, 153, 170, 170, 172, 172, 191, 191, 198, 198, 211, 211, 236, 236, 245, 245, 258, 258, 280, 280, 285, 285, 291, 291, 298, 298, 310, 310, 314, 314, 326, 326, 336, 336, 345, 345, 357, 357, 366, 366, 383, 383, 385, 385, 408, 408, 434, 434, 444, 444, 458, 458, 464, 464, 469, 469, 482, 482, 500, 500, 570, 570, 573, 573, 608, 608, 608, 608, 622, 622, 629, 629, 671, 671, 684, 684, 937, 937, 948, 948, 975, 975, 986, 986, 1010, 1010, 1022, 1022, 1091, 1091, 1117, 1117, 1170, 1170, 1197, 1197, 3726, 3726, 3728, 3728], "q = (0, 1/2, 0)": [108, 108, 118, 118, 120, 120, 130, 130, 141, 141, 152, 152, 188, 188, 199, 199, 203, 203, 207, 207, 241, 241, 243, 243, 259, 259, 265, 265, 293, 293, 298, 298, 299, 299, 303, 303, 317, 317, 331, 331, 337, 337, 343, 343, 351, 351, 363, 363, 377, 377, 383, 383, 414, 414, 432, 432, 452, 452, 455, 455, 460, 460, 466, 466, 484, 484, 499, 499, 576, 576, 576, 576, 606, 606, 615, 615, 620, 620, 622, 622, 671, 671, 689, 689, 934, 934, 944, 944, 975, 975, 987, 987, 1014, 1014, 1025, 1025, 1085, 1085, 1120, 1120, 1166, 1166, 1197, 1197, 3726, 3726, 3727, 3727], "q = (1/2, 1/2, 0)": [119, 119, 119, 119, 135, 135, 135, 135, 149, 149, 149, 149, 178, 178, 178, 178, 213, 213, 213, 213, 246, 246, 246, 246, 270, 270, 270, 270, 285, 285, 285, 285, 292, 292, 292, 292, 324, 324, 324, 324, 339, 339, 339, 339, 360, 360, 360, 360, 379, 379, 379, 379, 433, 433, 433, 433, 450, 450, 450, 450, 461, 461, 461, 461, 490, 490, 490, 490, 577, 577, 577, 577, 612, 612, 612, 612, 622, 622, 622, 622, 677, 677, 677, 677, 940, 940, 940, 940, 980, 980, 980, 980, 1020, 1020, 1020, 1020, 1092, 1092, 1092, 1092, 1191, 1191, 1191, 1191, 3726, 3726, 3726, 3726], "q = (1/2, 1/2, 1/2)": [119, 119, 119, 119, 140, 140, 140, 140, 152, 152, 152, 152, 179, 179, 179, 179, 210, 210, 210, 210, 219, 219, 219, 219, 286, 286, 286, 286, 292, 292, 292, 292, 306, 306, 306, 306, 317, 317, 317, 317, 339, 339, 339, 339, 357, 357, 357, 357, 381, 381, 381, 381, 419, 419, 419, 419, 451, 451, 451, 451, 471, 471, 471, 471, 491, 491, 491, 491, 570, 570, 570, 570, 610, 610, 610, 610, 625, 625, 625, 625, 677, 677, 677, 677, 943, 943, 943, 943, 981, 981, 981, 981, 1016, 1016, 1016, 1016, 1097, 1097, 1097, 1097, 1189, 1189, 1189, 1189, 3727, 3727, 3727, 3727]}, "dispersion_cm-1": {"(ζ, 0, 0)": {"ζ = 0": [0, 0, 0, 71, 121, 130, 144, 145, 150, 154, 156, 156, 167, 168, 168, 169, 176, "…", 1239, 3726, 3727, 3727, 3727], "ζ = 1/4*": [47, 50, 80, 82, 120, 123, 128, 141, 143, 144, 148, 155, 164, 170, 173, "…", 1212, 1235, 3726, 3727, 3727, 3727], "ζ = 1/2": [89, 89, 97, 97, 106, 106, 130, 130, 144, 144, 151, 151, 170, 170, 170, 170, 182, 182, 203, 203, 213, 213, 228, 228, 245, 245, 270, 270, 276, 276, "…", 1076, 1076, 1187, 1187, 1225, 1225, 3726, 3726, 3727, 3727]}, "(0, ζ, 0)": {"ζ = 0": [0, 0, 0, 71, 121, 144, 144, 145, 150, 153, 156, 156, 168, 168, 168, 169, 175, "…", 1203, 3726, 3726, 3727, 3727], "ζ = 1/4*": [61, 62, 84, 103, 118, 136, 142, 148, 151, 153, 155, 162, 172, 176, 177, "…", 1197, 1201, 3726, 3726, 3727, 3727], "ζ = 1/2": [108, 108, 118, 118, 120, 120, 130, 130, 141, 141, 152, 152, 188, 188, 199, 199, 203, 203, 207, 207, 241, 241, 243, 243, 259, 259, 265, 265, 293, 293, "…", 1120, 1120, 1166, 1166, 1197, 1197, 3726, 3726, 3727, 3727]}, "(0, 0, ζ)": {"ζ = 0": [0, 0, 0, 71, 121, 130, 144, 145, 150, 153, 156, 156, 167, 168, 168, 169, 175, "…", 1217, 3726, 3726, 3727, 3730], "ζ = 1/4*": [48, 54, 74, 84, 117, 127, 132, 140, 150, 153, 156, 157, 160, 164, 173, "…", 1211, 3725, 3726, 3728, 3729], "ζ = 1/2": [74, 74, 92, 92, 129, 129, 133, 133, 150, 150, 155, 155, 160, 160, 177, 177, 188, 188, 191, 191, 203, 203, 214, 214, 250, 250, 264, 264, 272, 272, "…", 1092, 1092, 1179, 1179, 1200, 1200, 3725, 3725, 3729, 3729]}}, "density_of_states": {"bin_width_cm-1": 200, "percent_of_modes": [16, 31, 21, 10, 7, 10, 1, 0, 0, 0, 0, 0, 0, 0, 0, 0, 0, 0, 4]}, "mean_frequency_cm-1": 612, "mean_frequency_by_element_cm-1": {"Mg": 328, "H": 1683, "P": 659, "O": 502}, "debye_temperature_of_the_mean_frequency_K": 1174, "widest_gap_cm-1": 2486, "branch_groups": [{"branches": 68, "range_cm-1": [0, 534], "kinetic_energy_percent": {"O": 58, "Mg": 34}}, {"branches": 16, "range_cm-1": [560, 716], "kinetic_energy_percent": {"O": 57, "H": 20, "P": 17}}, {"branches": 4, "range_cm-1": [932, 955], "kinetic_energy_percent": {"H": 56, "O": 34}}, {"branches": 4, "range_cm-1": [967, 1000], "kinetic_energy_percent": {"O": 58, "H": 26, "P": 14}}, {"branches": 8, "range_cm-1": [1010, 1136], "kinetic_energy_percent": {"O": 63, "P": 31}}, {"branches": 4, "range_cm-1": [1163, 1239], "kinetic_energy_percent": {"O": 62, "P": 34}}, {"branches": 4, "range_cm-1": [3725, 3730], "kinetic_energy_percent": {"H": 94}}], "zero_point_energy_meV_per_atom": 113.8, "vibrational_free_energy_meV_per_atom": {"50 K": 114, "100 K": 113, "200 K": 107, "298 K": 96, "600 K": 31, "1000 K": -105}, "vibrational_entropy_J_per_K_mol_atoms": {"50 K": 0.5, "100 K": 2.6, "200 K": 8.4, "298 K": 13.9, "600 K": 26.8, "1000 K": 38.0}, "isochoric_heat_capacity_J_per_K_mol_atoms": {"50 K": 1.4, "100 K": 5.2, "200 K": 11.7, "298 K": 15.7, "600 K": 20.9, "1000 K": 22.8}, "isochoric_specific_heat_at_298_K_J_per_g_K": 0.877, "mean_on_site_force_constant_N_per_m": {"Mg": 179, "H": 284, "P": 1058, "O": 367}, "rms_displacement_along_one_axis_at_298_K_Å": {"Mg": 0.077, "H": 0.168, "P": 0.065, "O": 0.091}, "rms_displacement_along_one_axis_at_0_K_Å": {"Mg": 0.051, "H": 0.142, "P": 0.039, "O": 0.058}, "rms_displacement_by_axis_at_298_K_Å": {"Mg": {"a": 0.074, "b": 0.073, "c": 0.082}, "H": {"a": 0.125, "b": 0.222, "c": 0.141}, "P": {"a": 0.064, "b": 0.067, "c": 0.063}, "O": {"a": 0.086, "b": 0.094, "c": 0.092}}}, "ground_state": {"method": "r²SCAN", "program": "dft", "energy_above_hull_meV_per_atom": 6, "magnetic_order": "none"}, "notes_on_the_results": {"notes": ["The zone's boundary is listed only where a wave doubles the cell. The softest mode there has 69% of its kinetic energy on O, 15% on Mg and 15% on P, and moves the atoms mostly along b. O moves furthest.", "The remaining notes are on the crystal's structure and ground state.", "The crystal lies 6 meV per atom above another structure of this formula, one built by analogy with a form of Zn₂HPO₅, in space group Pnnm."]}, "run_times": {"this_property": ["r²SCAN single point (36 atoms, 32 k-points): 22 s on 4 vCPUs (AMD EPYC).", "r²SCAN single point, 144 runs: from 8 s (36 atoms, 32 k-points) to 27 s (72 atoms, 16 k-points) on 16 vCPUs, summing to 39 min.", "r²SCAN DFPT permittivity and Born charges with their ground state (36 atoms, 24 k-points, further k-points of its own for the field's response): 19 s on 16 vCPUs (AMD EPYC).", "phonopy, phonon spectrum and thermal properties from given force constants (36 atoms): 13 s on 4 vCPUs (AMD EPYC).", "phonopy, phonon density of states from given force constants (36 atoms): 5 s on 4 vCPUs (AMD EPYC).", "phonopy, phonon dispersion from given force constants (36 atoms): 3 s on 4 vCPUs (AMD EPYC).", "Together these used 11 vCPU-hours."]}}